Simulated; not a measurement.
{"formula": "ScFeC2", "space_group": "P4/nmm", "property": "magnetic ground state among collinear orders", "method": {"name": "r²SCAN", "program": "dft", "known_error": "On metals of V to Ni other than oxides and halides in our tests, it told rightly whether a magnet has a net moment or is an antiferromagnet in 82 of 96, made strong magnets' net moments 14% too large on average, and gave moments to 13 of 22 that have no magnetic order."}, "notes": ["The moments are spins alone, and a site's is that within a sphere whose radius is about 0.4 of its atom's shortest bond.", "A label such as C2 counts that element's sites, in the structure's order.", "r²SCAN puts the magnetic metals Cr, Fe and Co too low in energy beside many of their compounds, so one that has been made can seem unstable, most of all where that element is among its competing phases.", "r²SCAN can give a metal moments that are too large, or that the real one lacks, and can choose the wrong order."], "caution": "Some of these results are doubtful; see the notes after them.", "values": {"magnetic_order": "antiferromagnetic", "kind_of_order_is_decided_in_this_method": true, "net_moment_μB_per_formula_unit": 0.0, "site_moments_μB": {"Sc": [0.05, -0.05], "Fe": [2.14, -2.14], "C2": [0.06, -0.06]}, "list_of_orders": [{"order": "the ground state's order (spins opposed in none of the Fe–Fe pairs at 2.35 Å, none at 3.32 Å and all at 7.49 Å)", "energy_meV_per_magnetic_atom": -71}, {"order": "parallel spins", "energy_meV_per_magnetic_atom": 0}, {"order": "spins opposed in 1/4 of the Fe–Fe pairs at 2.35 Å, half at 3.32 Å and all at 7.49 Å", "energy_meV_per_magnetic_atom": 45}, {"order": "spins opposed in half of the Fe–Fe pairs at 2.35 Å, half at 3.32 Å and all at 7.49 Å", "energy_meV_per_magnetic_atom": 88}, {"order": "spins opposed in all of the Fe–Fe pairs at 2.35 Å, none at 3.32 Å and none at 7.49 Å", "energy_meV_per_magnetic_atom": 324}]}, "structure": {"origin_choice": 2, "cell": {"a": 3.328, "c": 7.491}, "sites": [["Sc", "2c", 0.25, 0.25, 0.3484], ["Fe", "2a", 0.75, 0.25, 0], ["C", "2c", 0.25, 0.25, 0.6421], ["C", "2c", 0.25, 0.25, 0.8266]], "relaxed_in": "r²SCAN", "starting_structure": "a calculated one from the Materials Project"}, "ground_state": {"method": "r²SCAN", "program": "dft", "energy_above_hull_meV_per_atom": 38}, "notes_on_the_results": {"notes": ["By their coarse meshes of k-points, the list's energies can be several meV off.", "Learned potentials relaxed some other structures of this formula and put them higher, and DFT didn't calculate them, so one may still be lower.", "Spins are parallel out to 7.44 Å, and opposed in all of the Fe–Fe pairs at 7.49 Å and in all at 7.85 Å. The spins form alternating (001) layers, 7.5 Å apart.", "This is the lowest state found from 16 collinear starts. The list's distances and energies, per Fe, are from rougher runs with fewer k-points, on the structure relaxed from parallel spins. With the two compared states relaxed and with the full k-points, this state lies 73 meV per Fe below parallel spins. The list leaves out further states, from +98 up."]}}